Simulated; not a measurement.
{"fragment": "F", "formula": "F", "covered_by": "F*, 8 in the cell, or 7.1 a nm²", "face": "Mo(110)", "about": "Part of a network of reactions for the thermal atomic layer deposition of Mo on itself. The slab was cut from the crystal at rev-vdW-DF2's lattice (a = 3.149 Å), and is 6.7 Å thick, with its lowest 50% of atoms held. In rev-vdW-DF2's tests of this slab with Cl, CO and an adatom, a finer k-mesh than the energies' moved an energy of adsorption by up to 0.03 eV (1.5%), a wider cell (where the site was the same) by 0.02 eV (0.8%), and more held layers by 0.02 eV (0.9%), where the percentages are of those energies' mean size. ", "method": "Plane-wave PAW DFT in our DFT code. rev-vdW-DF2 made the structures and vibrations, from starts that learned potentials proposed, and r²SCAN+rVV10, optB88-vdW and RPBE are single points on those structures. optB88-vdW is close kin to rev-vdW-DF2, so their agreement shows little. RPBE has no dispersion, so it binds large fragments too weakly, to the slab and to each other. A star marks what is adsorbed. Energies are electronic, with no zero-point energy unless they say so. PET-MAD ran with D3 dispersion. The slab is Mo64, with its lowest 32 atoms held, in a cell of 1.12 nm² by 22.5 Å, with a dipole correction. Its k-mesh is 2×2 shifted for structures and 3×3 for energies, which are extrapolated from a Gaussian smearing of 0.2 eV. Each energy had a search for lower electronic states. rev-vdW-DF2's also tested for a magnet, and the other methods have spin only where it found one. In a bond or a structure the slab's atoms are marked (s) and the layer's (l), and z is from the slab's highest atom under the layer alone. Atoms count as bonded within 1.22 times the sum of their covalent radii plus 0.1 Å, and hollows of different stacking aren't told apart. Wavenumbers are with the slab held still, so by the reduced mass the stretch of a bond to one of its atoms is too low, by up to about half where that atom is much the lighter. The layer is held still too, so the stretch of a heavy atom's bond to one of its light atoms can be several times too low. The layer's copies are spectators, and whatever the equation names is added to them. Every structure has that same count, which stay whole on the slab but are arranged anew, and its energy is taken against the layer alone, as its own search arranged it, which needn't be the lowest way. What is added can squeeze the spectators into the rest of a small cell, which can cost more than on a wide face at this coverage. Only a metal atom that is added, bare or in a complex, may bond to spectators, and not if one of its ligands is their like. Any other bond to one counts as another species, and so as another step. Whether such a layer would form, or last at a process's temperature, isn't tested here.", "the_layer_alone_in_rev-vdW-DF2": {"copies_by_their_bonds": {"F to 2 Mo": 8}}, "known_errors": ["Against 9 binding energies of H, O and small molecules on Ru, Rh and Ir, derived from measurements, the mean absolute error was 0.33 eV (29% of the mean size) in rev-vdW-DF2, 0.49 (43%) in r²SCAN+rVV10, 0.33 (29%) in optB88-vdW and 0.29 (25%) in RPBE. In rev-vdW-DF2, all of them were too strong. RPBE's error is mostly that of NH₃ and two alkanes, which it binds too weakly or not at all. In rev-vdW-DF2, 7 differences between them of over 0.2 eV (0.61 on average) were 25% off, and 100% had the right sign. So rev-vdW-DF2 missed our pass mark (0.2 eV and 25%, with differences under 50% off and 85% right in sign). Trends between faces are barely tested. No measured case had a halogen, a precursor or a large ligand, or was on Mo or a compound.", "That check is of clean faces. Among spectators only two values were checked, water's binding among O on Ru and CO's barrier to burning among O on Rh (with 0.44 of a layer, against the measured 0.5), and the mean absolute error was 0.18 eV (20% of the mean size) in rev-vdW-DF2, 0.33 (37%) in r²SCAN+rVV10, 0.18 (21%) in optB88-vdW and 0.27 (30%) in RPBE. These are too few for a pass.", "A lower arrangement may exist. A fragment that is no step's reactant has seldom had such a start.", "Of 161 random states and tops on covered faces, a search twice as long from another seed found one lower by over 0.1 eV for 29 (18%), by 1.12 eV at most, and only a higher one for 25. It found one for 1 of the 2 that had none.", "In 14 random cases with no spin in the narrower cells, VASP's r²SCAN+rVV10 gave the saddles' heights over their two ends within 0.008 eV of this program's on average (1.0% of their mean size), and 0.04 eV at worst."], "search": "The learned potential PET-MAD relaxed 56 starts, and then 32 changes to the lowest. Another learned potential relaxed the lowest again. DFT relaxed 5 of the proposed structures.", "reaction": "F(g) → F*", "its_energy_eV": {"covered": {"rev-vdW-DF2": -4.89, "r²SCAN+rVV10": -4.94, "optB88-vdW": -4.86, "RPBE": -4.22, "range": "0.72 eV, 15% of their mean size (0.08 eV without RPBE)", "signs": "agree"}, "clean": {"rev-vdW-DF2": -5.18, "r²SCAN+rVV10": -5.14, "optB88-vdW": -5.18, "RPBE": -4.61}}, "rise_from_the_clean_face_eV": {"rev-vdW-DF2": 0.29, "r²SCAN+rVV10": 0.2, "optB88-vdW": 0.32, "RPBE": 0.39, "range": "0.19 eV, 63% of their mean size (0.12 eV without RPBE)", "signs": "agree"}, "in_rev-vdW-DF2": {"bonded": "F to 2 Mo", "bonded_on_the_clean_face": "F to 3 Mo", "bonds_to_the_slab_Å": {"F1–Mo(s)": [2.09, 2.15]}, "bader_charge_e": -0.69, "work_function_eV": {"the_layer_alone": 5.54, "with_it": 5.56}, "wavenumbers_cm-1": "132 255 409", "to_the_nearest_spectators_Å": ["F1–F(l) 2.78", "F1–F(l) 2.94", "F1–F(l) 4.52"], "structure_Å": "F1 0.00 0.00 1.54; Mo(s) -1.52 -0.15 0.03; Mo(s) 1.31 -0.43 -0.02; F(l) -1.81 -2.11 1.42; F(l) 1.74 2.38 1.56; F(l) -2.91 3.46 1.58"}, "run_times": ["a search for a fragment's layers with the learned potential PET-MAD (90 atoms): 5,253 s on 16 vCPUs (AMD EPYC).", "anneals by molecular dynamics, and relaxations with a learned potential, and not DFT (72 atoms): 98 s on one shared H100.", "relaxations with a learned potential, and not DFT, 2 runs (72 to 73 atoms): 1 to 3 s each on one shared H100.", "rev-vdW-DF2 relaxation of a slab in our DFT code, 10 runs (72 to 73 atoms): 40 to 128 s each on 16 vCPUs (AMD EPYC, Intel Xeon).", "rev-vdW-DF2 single point on a slab in our DFT code, with a search for lower electronic states, 4 runs (72 to 73 atoms): 21 to 786 s each on 16 vCPUs (AMD EPYC, Intel Xeon).", "a search for a fragment's poses with the learned potential PET-MAD (65 atoms): 41 s on 16 vCPUs (AMD EPYC).", "a search for a fragment's poses among spectators with the learned potential PET-MAD (73 atoms): 398 s on 16 vCPUs (Intel Xeon).", "r²SCAN+rVV10 single point on a slab in our DFT code, with a search for lower electronic states, 2 runs (72 to 73 atoms): 111 to 271 s each on 16 vCPUs (AMD EPYC, Intel Xeon).", "optB88-vdW single point on a slab in our DFT code, with a search for lower electronic states, 2 runs (72 to 73 atoms): 48 to 88 s each on 16 vCPUs (AMD EPYC, Intel Xeon).", "RPBE single point on a slab in our DFT code, with a search for lower electronic states, 2 runs (72 to 73 atoms): 32 to 52 s each on 16 vCPUs (AMD EPYC, Intel Xeon).", "rev-vdW-DF2 force constants of an adsorbate by finite differences in our DFT code (73 atoms): 236 s on 16 vCPUs (Intel Xeon)."]}